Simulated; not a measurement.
{"formula": "RaNi2(AsO4)2", "space_group": "R-3", "property": "effective masses", "method": {"name": "r²SCAN+U without spin–orbit coupling or phonons, as the bare bands' conductivity masses, averaged over each edge's carriers at 300 K", "program": "The DFT code and BoltzTraP2 26.3.1"}, "notes": ["A carrier's mass is the harmonic mean over directions.", "The distance to the next band is the least at one k-point, among the states within 0.1 eV of the edge.", "The masses are averaged over magnetic domains.", "The moments are held in their order, which a real crystal may have lost at 300 K. Another order, even of nearly the same energy, can halve or double a heavy mass.", "These masses can depend strongly on the U, and with the same U two codes differed by a quarter in one of our tests. Real carriers in such a crystal may hop as small polarons, which are left out.", "The remaining notes are on the crystal's structure and ground state.", "Nearly all the compounds of Ra from which the hull is built are copies of like elements' compounds, so a missing competing phase is likelier than usual.", "In our tests on oxides of divalent Mn or Ni, the gap in r²SCAN with a U was mostly too narrow, by up to 1.8 eV.", "r²SCAN+U can choose the wrong magnetic order, or give one to a crystal that really has none."], "caution": "Some of these results are doubtful; see the notes after them.", "values": {"electron_mass_mₑ": 0.41, "electron_masses_by_direction_mₑ": {"in the ab plane": 0.39, "along c": 0.47}, "electron_density_of_states_mass_mₑ": 0.4, "effective_density_of_conduction_states_at_300_K_per_cm3": 6.5e+18, "distance_to_the_next_conduction_band_of_its_spin_eV": 0.56, "hole_mass_mₑ": 7.0, "hole_masses_by_direction_mₑ": {"in the ab plane": 6.9, "along c": 7.1}, "hole_density_of_states_mass_mₑ": 6.3, "effective_density_of_valence_states_at_300_K_per_cm3": 3.9e+20, "distance_to_the_next_valence_band_of_its_spin_eV": 0.03}, "structure": {"cell": {"a": 4.976, "c": 24.39}, "sites": [["Ra", "3a", 0, 0, 0], ["Ni", "6c", 0, 0, 0.1684], ["As", "6c", 0, 0, 0.4293], ["O", "6c", 0, 0, 0.361], ["O", "18f", -0.0023, 0.341, 0.7841]], "relaxed_in": "r²SCAN+U (U = 2.4 eV on Ni)", "starting_structure": "a guess, made by putting other elements into another crystal's structure, with its cell estimated from like compounds, by learned potentials and a fit to DFT's volumes"}, "ground_state": {"method": "r²SCAN+U", "program": "dft", "energy_above_hull_meV_per_atom": 0, "magnetic_order": "antiferromagnetic"}, "notes_on_the_results": {"notes": ["The magnetic cell is twice as large as the crystal's primitive cell. That folds the bands, so the next band can be the same one, brought from another wavevector."], "on_the_method": {"known_error": "We have no test on magnets or on bands as narrow as its holes', whose masses depend strongly on the functional and the U, and whose real carriers often hop as small polarons."}}, "run_times": {"this_property": ["r²SCAN+U single point with band energies, 5 runs (26 atoms, 128 k-points, spin-polarised): from 2.0 min (bands at 295 k-points) to 4.9 min (bands at 320 k-points) on 16 vCPUs, summing to 16 min.", "BoltzTraP2, band interpolation and Boltzmann transport (26 atoms, 14 bands, 573 irreducible k-points): 9 s on 4 vCPUs (AMD EPYC).", "Together these used 4.3 vCPU-hours."]}}